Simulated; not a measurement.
{"formula": "LaAu2Sn2", "space_group": "P4/nmm", "property": "plasma frequency and Fermi velocity", "method": {"name": "r²SCAN", "program": "The DFT code and BoltzTraP2 26.3.1", "known_error": "In our tests on 28 metals, its plasma frequencies missed the measured ones by 13% in the median and were mostly too high, most of all in the magnets Fe and FeSn, at 1.7 and 2.6 times the measured."}, "notes": ["BoltzTraP2 interpolated the bands from 9840 irreducible k-points. The sums over the Fermi surface are at 300 K, without spin–orbit coupling. The plasma frequency is Drude's, unscreened. All electrons are taken to have one mean free path λ, which isn't calculated. Correlations that make electrons heavier are left out."], "values": {"plasma_frequency_eV": 4.4, "rms_fermi_velocity_1e5_m_per_s": 6.72, "resistivity_times_mean_free_path_1e-16_ohm_m2": 18.1, "lowest_plasma_frequency_eV": 3.41, "highest_plasma_frequency_eV": 4.82, "resistivity_times_mean_free_path_along_best_axis_1e-16_ohm_m2": 15.1, "resistivity_times_mean_free_path_along_worst_axis_1e-16_ohm_m2": 30.1}, "structure": {"origin_choice": 2, "cell": {"a": 4.676, "c": 11.2}, "sites": [["La", "2c", 0.25, 0.25, 0.2338], ["Au", "2a", 0.75, 0.25, 0], ["Au", "2c", 0.25, 0.25, 0.6353], ["Sn", "2b", 0.75, 0.25, 0.5], ["Sn", "2c", 0.25, 0.25, 0.8709]], "relaxed_in": "r²SCAN", "starting_structure": "a calculated one from the Open Quantum Materials Database"}, "ground_state": {"method": "r²SCAN", "program": "dft", "energy_above_hull_meV_per_atom": 0, "magnetic_order": "none"}, "notes_on_the_results": {"notes": ["The plasma frequency is 4.82 eV in the ab plane and 3.41 along c, with a root mean square of 4.40. On their own k-mesh, these sums have 0.40 states per eV and atom at the Fermi level.", "The resistivity times λ is 15.1 × 10⁻¹⁶ Ω m² in the ab plane and 30.1 along c, with a harmonic mean of 18.1."]}, "run_times": {"this_property": ["r²SCAN single point with band energies (10 atoms, 196 k-points, bands at 40 k-points): 23 s on 4 vCPUs (AMD EPYC).", "r²SCAN single point with band energies, 21 runs (10 atoms, 196 k-points): from 7 s (bands at 92 k-points) to 53 s (bands at 1,230 k-points) on 16 vCPUs (AMD EPYC), summing to 12 min.", "BoltzTraP2, band interpolation and Boltzmann transport, 5 runs (10 atoms, 4 bands): from 3 s (40 irreducible k-points) to 15 s (1,386 irreducible k-points) on 4 vCPUs (AMD EPYC), summing to 33 s.", "BoltzTraP2, band interpolation and Boltzmann transport, 2 runs (10 atoms, 4 bands): 71 s (3,705 irreducible k-points) and 8.8 min (9,840 irreducible k-points) on 32 vCPUs (AMD EPYC).", "Together these used 8.7 vCPU-hours."]}}